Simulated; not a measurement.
{"series": "As in place of P at the dislocations of InP", "what_changes": "the dislocation", "about": "These values are gathered from the members' own records, and the series may have further members that aren't given here. A pair of members is compared in the methods that have both. The methods disagree on it if two put it in opposite orders, each by more than any stated margin, and it's otherwise too close to tell if one is within that margin. Signs are counted likewise. A percentage is null where the mean size is within the margin. Agreement between methods doesn't show that they're right.", "quantities": [{"quantity": "the binding energy at the best place found, with the Fermi level at mid-gap unless a note says otherwise, in eV (positive for attraction)", "methods_and_checks": ["Plane-wave PAW DFT, on periodic arrays of dislocations 1 to 4 nm apart. r²SCAN relaxed the structures, and the other methods are single points. This kind of calculation missed its small check against measurements. In Si, r²SCAN binds neutral O 44% and neutral B 90% more strongly than measured, and neutral Au 53% more weakly, though measurements average over sites. A weaker check of sites, mostly against images of nitride alloys, passed with 9 of 10: in eight cases in GaN, AlN and diamond (four from one experiment) r²SCAN puts the solute on the observed side of the core, as its size alone would, and in GaN it picks the dislocation that gathers more Al, but not the one that gathers more Mg. Binding energies in other hosts, and the charge levels, are unchecked."], "members": [{"member": "30° Shockley partial (In core)", "note": "Its Fermi level is 65% of the way up the gap.", "r²SCAN": 0.1, "HSE06": 0.11, "dielectric-dependent r²SCAN hybrid": 0.1}, {"member": "30° Shockley partial (P core)", "r²SCAN": 0.09, "HSE06": 0.09, "dielectric-dependent r²SCAN hybrid": 0.09}, {"member": "90° Shockley partial (In core; double period)", "note": "Its Fermi level is 64% of the way up the gap.", "r²SCAN": 0.17, "HSE06": 0.18, "dielectric-dependent r²SCAN hybrid": 0.17}, {"member": "90° Shockley partial (P core; double period)", "r²SCAN": 0.1, "HSE06": 0.1, "dielectric-dependent r²SCAN hybrid": 0.1}, {"member": "perfect 60° dislocation (In core)", "r²SCAN": 0.24, "HSE06": 0.25, "dielectric-dependent r²SCAN hybrid": 0.24}, {"member": "perfect 60° dislocation (P core)", "note": "Its Fermi level is 63% of the way up the gap.", "r²SCAN": 0.13, "HSE06": 0.13, "dielectric-dependent r²SCAN hybrid": 0.13}, {"member": "Lomer edge dislocation (In core)", "note": "Its record lists doubts.", "r²SCAN": 0.32, "HSE06": 0.33, "dielectric-dependent r²SCAN hybrid": 0.32}, {"member": "Lomer edge dislocation (P core)", "note": "Its record lists doubts.", "r²SCAN": 0.15, "HSE06": 0.16, "dielectric-dependent r²SCAN hybrid": 0.15}, {"member": "perfect screw dislocation (glide set)", "r²SCAN": 0.08, "HSE06": 0.09, "dielectric-dependent r²SCAN hybrid": 0.08}], "agreement": {"margin": 0.03, "all methods": {"on_each_member's_sign": {"agree": 9, "disagree": 0}, "on_each_pair's_order": {"agree": 26, "disagree": 0, "too_close_to_tell": 10}}, "HSE06 against r²SCAN": {"on_each_member's_sign": {"agree": 9, "disagree": 0}, "on_each_pair's_order": {"agree": 26, "disagree": 0, "too_close_to_tell": 10}, "mean_difference": 0.00667, "mean_absolute_difference_as_percent_of_the_mean_size": 4.3, "mean_absolute_difference_in_changes_between_members_as_percent_of_their_mean_size": 5.6}, "dielectric-dependent r²SCAN hybrid against r²SCAN": {"on_each_member's_sign": {"agree": 9, "disagree": 0}, "on_each_pair's_order": {"agree": 26, "disagree": 0, "too_close_to_tell": 10}, "mean_difference": 0.0, "mean_absolute_difference_as_percent_of_the_mean_size": 0.0, "mean_absolute_difference_in_changes_between_members_as_percent_of_their_mean_size": 0.0}}}]}